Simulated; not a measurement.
{"formula": "NaYCoCl6", "space_group": "P-31c", "property": "orbital make-up of the electronic states", "method": {"name": "r²SCAN+U+rVV10 (U = 2.3 eV on Co), with Löwdin's projections of the states", "program": "our DFT code", "known_error": "In our tests on eleven compounds of Cr to Ni, VASP's U, which acts on other orbitals than our DFT code's, gave the d states 1 to 9 points more of the valence edge, in one made the lowest empty state another band's, and moved the d states' centre up by up to 0.4 eV and the anion's p down by up to 0.6 in the five where those were compared, while another choice of orbitals often changes a share by 10 to 60% of itself."}, "notes": ["Our DFT code projects the states on free atoms' orbitals, made orthogonal by Löwdin's method, and our own script averages over energy, so counts and shares are approximate.", "A shell's centre is the mean energy of the middle 80% of its filled states, over all its element's atoms, and its marks are the means around their 10% and 90% points. Its count includes its share of the bonds, so a formally empty shell has one too.", "Energies are from the valence-band top, and states are counted down to −12 eV, or −17 for Y 4d and Cl 3p. A shell may have gaps between its marks, so its centre is a mean and needn't be a level. Weight in a distant band can pull a mark far out, and the centre too.", "The U lowers the filled states of the shell that it acts on and raises the empty ones, so these figures depend on its size.", "The shares of the highest filled and the lowest empty state are means over any states that are degenerate with them. Those within 0.3 eV can differ, since a flatter band nearby can outweigh that state.", "The rest of the states lies in shells that aren't named, such as most elements' outer s, or in no orbital, as between the atoms. Most metals' empty p shells aren't projected on, so their neighbours' counts and shares take in part of that weight.", "The d shell of Y is wide enough to take in part of the neighbours' states, so its weight in the filled states can be too high.", "The remaining notes are on the crystal's structure and ground state.", "In our tests on five chlorides and bromides, the gap in r²SCAN with a U was up to 1.5 eV too narrow.", "r²SCAN+U+rVV10 can choose the wrong magnetic order, or give one to a crystal that really has none."], "caution": "The crystal's structure or ground state is in some doubt; see the notes after the results.", "structure": {"cell": {"a": 6.522, "c": 11.986}, "sites": [["Na", "2b", 0, 0, 0], ["Y", "2c", "1/3", "2/3", 0.25], ["Co", "2d", "2/3", "1/3", 0.25], ["Cl", "12i", 0.0206, 0.3626, 0.6315]], "relaxed_in": "r²SCAN+U+rVV10 (U = 2.3 eV on Co)", "starting_structure": "a calculated one from the Alexandria database"}, "values": {"filled_shells": {"Y 4d": {"electrons_per_atom": 1.6, "centre_eV": null, "lower_mark_eV": null, "upper_mark_eV": -0.9}, "Co 3d": {"electrons_per_atom": 7.2, "centre_eV": -2.61, "lower_mark_eV": -4.3, "upper_mark_eV": -0.2}, "Cl 3p": {"electrons_per_atom": 5.5, "centre_eV": -1.51, "lower_mark_eV": -3.0, "upper_mark_eV": -0.3}}, "shares_within_0.3_eV_of_the_valence_band_top_percent": {"Cl 3p": 72, "Co 3d": 27, "Y 4d": 1, "the rest": 1}, "shares_within_0.3_eV_of_the_conduction_band_bottom_percent": {"Co 3d": 93, "Cl 3p": 3, "Y 4d": 2, "the rest": 2}, "shares_of_the_highest_filled_state_percent": {"Cl 3p": 57, "Co 3d": 42, "Y 4d": 1}, "shares_of_the_lowest_empty_state_percent": {"Co 3d": 91, "Cl 3p": 4, "Y 4d": 3, "the rest": 2}}, "ground_state": {"method": "r²SCAN+U+rVV10", "program": "our DFT code", "energy_above_hull_meV_per_atom": 14, "magnetic_order": "antiferromagnetic", "kind_of_order_is_decided_in_this_method": false}, "notes_on_the_results": {"notes": ["Part of Y 4d lies far down, among the s bands, which pull its lower mark down to −13.7 eV, and can pull its centre too, which comes out at −3.71 eV, so neither is given as a value.", "The remaining notes are on the crystal's structure and ground state.", "The magnetic order is undecided, since the lowest states are too close to rank with confidence.", "The electrons with a U may settle in several states, and this is the lowest that a search found in this cell."]}, "run_times": {"this_property": ["Our DFT code, r²SCAN+U+rVV10 single point with density of states (18 atoms, 75 k-points, 500-point k-mesh for the density of states, spin-polarised): 2.2 min on 16 vCPUs (Intel Xeon)."]}}